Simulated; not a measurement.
{"material": "amorphous Al₆₁Si₂₃Y₁₆ oxide", "nominal_atomic_percent": {"Al": 23.33, "O": 61.76, "Si": 8.8, "Y": 6.12}, "how_its_cells_were_made": "The learned potential PET-MAD-S 1.6 cooled 6 melts of about 102 atoms (starting temperature 3800 to 4100 K) at 83 to 91 K/ps, with its pressure corrected to DFT's, to 45% of their starting temperature, and then to 300 K in a few ps. VASP, in r²SCAN+rVV10 without spin, then relaxed each glass's atoms and volume at 0 K. Springs kept the hot anions from pairing. So fast a quench leaves more disorder than a real glass has, and the composition may really crystallise or unmix.", "cells": 6, "density": {"method": "The volume that VASP's r²SCAN+rVV10 gave after the learned potential's quench.", "known_error": "It was 4% from the measured density (root mean square) in 45 oxide glasses and dense films.", "g_per_cm3": 3.26}, "thermal_conductivity": {"method": "Calculated by the harmonic theory of Allen and Feldman, in r²SCAN+rVV10 without spin, by our plane-wave PAW DFT code. That relaxed each cell's atoms again at its volume, to 0.003 eV/Å, and found its force constants by perturbation theory, at 500 eV and Γ. They were interpolated to 4×4×4 wavevectors, with the long-ranged forces of the Born charges. A mode's diffusivity sums its couplings to the others by the heat flux, and we gave that sum's delta function a Gaussian's standard deviation of 1.4 meV, which is four spacings of the lower half of the modes. The modes have Bose–Einstein statistics, and the structure is frozen at every temperature. Anharmonicity, the long free paths of sound waves, any electrons' heat and a film's interfaces are left out.", "known_error": "It usually reads low, and it failed its check on films. For about 55 bulk oxide glasses at room temperature, it gave a median 0.8 of the measured value, and 0.65 to 1.1 for eight in ten. About a quarter of those were measured as diffusivities, which we multiplied by our own heat capacities. For 19 oxide and nitride films the median was 0.8 too, but that range was 0.5 to 1.6, and it predicted the changes between one laboratory's films no better than assuming none. In–Zn and In–Ga–Zn oxides read 0.45 to 0.75, and no oxide of Hf or Zr could be checked. Other temperatures are nearly unchecked, and the cold values can be much lower still, as Si₃N₄'s was at 100 K.", "numerical_tests": "In tests on three to fourteen oxide cells each, other k-points, a higher cutoff or HSE06 moved the value at 300 K by under 2%. Twice the atoms moved Al₂O₃'s by 2%, and SiO₂'s by −1 ± 8%. VASP's force constants, with our own sum, agreed within 3% in two cells.", "at_300_k_w_per_m_k": 1.04, "its_standard_error_over_the_cells": 0.02, "by_cell_at_300_k_w_per_m_k": {"1": 1.05, "2": 1.05, "3": 0.956, "4": 1.05, "5": 1.0, "6": 1.11}, "thermal_diffusivity_at_300_k_mm2_per_s": 0.47, "by_temperature_w_per_m_k": {"100 K": 0.458, "150 K": 0.675, "200 K": 0.834, "250 K": 0.951, "300 K": 1.04, "400 K": 1.15, "500 K": 1.21, "600 K": 1.25}}, "minimum_thermal_conductivity": {"method": "Cahill and Pohl's formula, for comparison, with the speeds of sound from Voigt's averages of VASP's r²SCAN+rVV10 elastic constants. For those a learned potential proposed how the ions follow a strain.", "known_error": "For about 75 oxides and nitrides, the value at 300 K was a median 1.0 times the measured one, and 0.7 to 1.6 for eight in ten. Such cells' Young's moduli average about a fifth under the measured ones, so the speeds are probably a tenth low.", "longitudinal_and_transverse_speeds_km_per_s": [6.74, 3.64], "at_300_k_w_per_m_k": 1.2, "at_high_temperature_w_per_m_k": 1.5}, "thermodynamics": {"method": "Our harmonic sums over the same r²SCAN+rVV10 modes of our DFT code, at constant volume.", "known_error": "They weren't checked against measurements. They leave out anharmonicity, expansion, the glass transition and the configurational entropy.", "heat_capacity_j_per_g_k": {"100 K": 0.226, "150 K": 0.37, "200 K": 0.494, "250 K": 0.595, "300 K": 0.676, "400 K": 0.789, "500 K": 0.86, "600 K": 0.906}, "vibrational_entropy_at_300_k_j_per_k_and_mole_of_atoms": 14.7, "zero_point_energy_mev_per_atom": 90.0}, "vibrations": {"method": "Our sums over the same harmonic r²SCAN+rVV10 modes and Allen–Feldman diffusivities of our DFT code, with the cells pooled. A participation ratio is 1 where all atoms share a mode's energy equally.", "known_error": "They weren't checked against measurements. In four cells of various glasses, VASP's wavenumbers agreed within about 5 cm⁻¹ (root mean square). So small a cell describes the lowest band poorly, and overstates a localised mode's participation ratio.", "columns": ["per cent of the modes", "their mean diffusivity in mm²/s", "per cent of the conductivity at 300 K", "their mean participation ratio at Γ", "per cent of the infrared intensity at Γ, by the Born charges of every cell"], "by_wavenumber_per_cm": {"0 to 100": [4.2, 0.946, 12.9, 0.27, 0.5], "100 to 200": [13.0, 0.613, 25.0, 0.38, 2.5], "200 to 300": [14.5, 0.517, 21.7, 0.48, 4.6], "300 to 400": [13.9, 0.457, 16.6, 0.48, 8.7], "400 to 500": [11.5, 0.374, 9.7, 0.45, 11.2], "500 to 600": [9.9, 0.304, 5.7, 0.38, 10.7], "600 to 700": [9.1, 0.289, 4.1, 0.31, 14.3], "700 to 800": [7.6, 0.243, 2.3, 0.25, 13.5], "800 to 900": [5.7, 0.173, 0.9, 0.14, 13.2], "900 to 1000": [5.6, 0.18, 0.7, 0.12, 10.2], "1000 to 1100": [3.5, 0.139, 0.3, 0.07, 6.7], "1100 to 1200": [1.3, 0.103, 0.1, 0.03, 3.7], "1200 to 1300": [0.1, 0.021, 0.0, 0.02, 0.3]}}, "dielectric_response": {"method": "Perturbation theory in r²SCAN+rVV10 by our DFT code, on a shifted 2×2×2 mesh, with the ions' part from the harmonic modes at Γ. One soft mode can dominate that part in a cell, so these are medians over every cell.", "known_error": "These weren't themselves checked against measurements. In 356 oxide cells both constants were a median 2% above those of a method in VASP, whose static constant erred by about 25% against measured oxides. That one was 1.6 to 1.8 times too high for five of nine films with much La or Zr, and only 0.4 to 0.6 of the four highest measured constants, those of Nb₂O₅, SrTa₂O₆, LaLuO₃ and a bismuth borate.", "electronic_dielectric_constant": 2.77, "static_dielectric_constant": 8.35, "mean_born_charges_e": {"Al": 2.72, "O": -1.83, "Si": 3.14, "Y": 3.58}}, "run_times": ["r²SCAN+rVV10 relaxation, perturbation theory with a field and Allen–Feldman sums in our DFT code, 6 runs (102 atoms): 381 to 415 s each on 16 vCPUs (AMD EPYC)."]}